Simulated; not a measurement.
{"formula": "Ca3ScSn12", "space_group": "P4/mmm", "property": "Mössbauer parameters", "of": {"nucleus": "119Sn"}, "method": {"name": "r²SCAN", "program": "dft", "known_error": "In our tests its isomer shifts missed 27 measured ones by 0.12 mm/s on average, and its splittings were typically a quarter off, and too large for tin(II)."}, "notes": ["The parameters are for atoms at rest. Velocities are for the γ ray of 23.87 keV. The splitting has the sign of eQVzz, for the excited level's tabulated quadrupole moment Q of −132 mb (Stone, IAEA, INDC(NDS)-0833, 2021). A site's number counts its element's sites in the structure's order.", "The isomer shift is against CaSnO₃ or SnO₂, from the density at the nucleus by a straight line that is fitted to the measured shifts of 27 sites. How well it ranks similar crystals hasn't been tested.", "Spin–orbit coupling is left out, which can move the gradients at and beside Sn. In our tests it moved some heavy elements' by next to nothing, and Bi's in Bi₂Se₃ by over half.", "The remaining notes are on the crystal's structure and ground state.", "r²SCAN puts grey tin, the reference for Sn, about 0.1 eV per atom too far below white tin, the metal (against the real difference in Mehl et al., arXiv:2010.07168). So a metal's formation energy can be about 0.1 eV too high for each Sn atom, as our fit to measured intermetallics also finds, with a wide scatter. That changes its energy above the hull only where elemental Sn is a competing phase."], "structure": {"cell": {"a": 4.714, "c": 18.718}, "sites": [["Ca", "1a", 0, 0, 0], ["Ca", "2g", 0, 0, 0.2551], ["Sc", "1b", 0, 0, 0.5], ["Sn", "1c", 0.5, 0.5, 0], ["Sn", "1d", 0.5, 0.5, 0.5], ["Sn", "2h", 0.5, 0.5, 0.2527], ["Sn", "4i", 0, 0.5, 0.1268], ["Sn", "4i", 0, 0.5, 0.3817]], "relaxed_in": "r²SCAN", "starting_structure": "a calculated one from the Alexandria database"}, "values": {"sites": {"Sn1": {"isomer_shift_mm_per_s": 2.58, "quadrupole_splitting_mm_per_s": -1.12, "Vzz_1e21_V_per_m2": 13.5, "asymmetry": 0, "Vzz_axis": "along c"}, "Sn2": {"isomer_shift_mm_per_s": 2.47, "quadrupole_splitting_mm_per_s": -0.75, "Vzz_1e21_V_per_m2": 9.01, "asymmetry": 0, "Vzz_axis": "along c"}, "Sn3": {"isomer_shift_mm_per_s": 2.59, "quadrupole_splitting_mm_per_s": -1.19, "Vzz_1e21_V_per_m2": 14.3, "asymmetry": 0, "Vzz_axis": "along c"}, "Sn4": {"isomer_shift_mm_per_s": 2.57, "quadrupole_splitting_mm_per_s": -1.05, "Vzz_1e21_V_per_m2": 12.6, "asymmetry": 0.05, "Vzz_axis": "at right angles to c"}, "Sn5": {"isomer_shift_mm_per_s": 2.54, "quadrupole_splitting_mm_per_s": -1.18, "Vzz_1e21_V_per_m2": 14.2, "asymmetry": 0.04, "Vzz_axis": "at right angles to c"}}, "mean_isomer_shift_mm_per_s": 2.56}, "ground_state": {"method": "r²SCAN", "program": "dft", "energy_above_hull_meV_per_atom": 71, "magnetic_order": "none"}, "notes_on_the_results": {"notes": ["By Löwdin's projections, Sn1's valence shell holds 1.57 s and 2.55 p electrons, of which the p orbital along the axis of Vzz holds 0.72 electrons, and the two across it 0.91 each on average; Sn3's valence shell holds 1.58 s and 2.56 p electrons, of which the p orbital along the axis of Vzz holds 0.72 electrons, and the two across it 0.92 each on average; Sn5's valence shell holds 1.58 s and 2.59 p electrons, of which the p orbital along the axis of Vzz holds 0.72 electrons, and the two across it 0.93 each on average. These counts move charge from anions to cations, so they compare only between sites with like neighbours, and to about 0.03 electron. In our tests such counts followed large changes of a gradient, but not always those of about 10%. In a few test crystals an s electron was worth about +3.6 mm/s of shift, and a p electron −0.4."]}, "run_times": {"this_property": ["r²SCAN single point with electric field gradients, 2 runs (16 atoms): 12 s (256 k-points) and 18 s (484 k-points) on 16 vCPUs (AMD EPYC).", "r²SCAN single point (16 atoms, 512 k-points): 25 s on 16 vCPUs (AMD EPYC).", "Together these used 15 vCPU-minutes."]}}